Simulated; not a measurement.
{"formula": "La2Pd3CuSn4", "space_group": "P-4m2", "property": "optical response and colour of a metal", "method": {"name": "r²SCAN", "program": "dft", "known_error": "In our tests on 21 metals, its reflectance near 633 nm missed the measured one by 4 percentage points in the median, but by 19 to 28 in copper, TiN and AuAl₂, and in an earlier test by 38 in VN."}, "notes": ["The spectrum is that of independent particles, without local fields or spin–orbit coupling. The free electrons' damping isn't calculated, but taken as 0.1 eV. The transitions between bands are smeared by 0.1 eV, and their lifetimes, which would smooth peaks and dips, are left out.", "A reflectance is a flat surface's at normal incidence, and the colour is that of its mirror reflection in daylight. They and ε are means over polarisations. The film is free-standing and has that mean ε, and the sunlight is AM1.5G. The sphere is far smaller than the wavelength, and a value for a range is a mean over photon energy. The dip is the lowest clear local minimum from 390 to 750 nm, and its place is only rough.", "r²SCAN misplaces the f levels of La, so the transitions from or to them are unreliable.", "The lowest plasmon is taken as the first energy at which ε₁ rises through zero with an ε₂ under 2, or under 5 if that zero is sharp. The strongest peak of energy loss can lie far higher. Over 8 eV ε₁ often grazes zero, so the plasmon can be many eV wide, and another zero could have counted. Its energy hasn't been tested against measurement."], "values": {"unscreened_plasma_energy_of_free_electrons_eV": 4.8, "least_unscreened_plasma_energy_over_polarisations_eV": 4.0, "polarisation_of_plasmon_and_onset": "across c", "lowest_plasmon_eV": 12.49, "interband_onset_eV": null, "reflectance_percent": {"450 nm": 37, "550 nm": 50, "633 nm": 54, "650 nm": 54}, "permittivity_at_633_nm": {"ε1": -4.1, "ε2": 15}, "dip_in_reflectance": {"wavelength_nm": 440, "reflectance_percent": 36}, "interband_ε2": {"0.5 eV": 47, "0.75 eV": 32, "1 eV": 20, "1.25 eV": 16, "1.5 eV": 14, "2 eV": 14, "3 eV": 9.7, "5 eV": 8.1}, "plasmonic_quality_−ε1/ε2_at_633_nm": 0.28, "colour_CIELAB": {"L*": 76, "a*": 0, "b*": 13, "C*": 13}, "sunlight_absorbed_by_an_opaque_piece_percent": 43, "daylight_through_a_10_nm_film_percent": 37, "width_of_hyperbolic_range_eV": 0.0, "absorption_of_a_small_sphere_in_water_um2_per_um3": {"400 to 700 nm": 22, "700 to 1350 nm": 7.8}, "mean_interband_ε2_from_800_to_2500_nm": 24}, "structure": {"cell": {"a": 4.553, "c": 10.838}, "sites": [["La", "2g", 0, 0.5, 0.2397], ["Pd", "1a", 0, 0, 0], ["Pd", "2g", 0, 0.5, 0.6319], ["Cu", "1b", 0.5, 0.5, 0], ["Sn", "1c", 0.5, 0.5, 0.5], ["Sn", "1d", 0, 0, 0.5], ["Sn", "2g", 0, 0.5, 0.8745]], "relaxed_in": "r²SCAN", "starting_structure": "a calculated one from the Alexandria database"}, "ground_state": {"method": "r²SCAN", "program": "dft", "energy_above_hull_meV_per_atom": 4, "magnetic_order": "none"}, "notes_on_the_results": {"notes": ["The free electrons' plasma energy is 4.80 eV (5.1 across c and 4.0 along c). The plasmon is given for light polarised across c, where the crystal conducts best. That polarisation's ε₁ first rises through zero at 1.56 eV, but with an ε₂ of 18 that is too damped to count as a plasmon. The lowest zero that is sharp, or has little loss, is the plasmon at 12.49 eV.", "Up to 8 eV, the mean ε₂ of the transitions between bands has a local peak of 11 at 3.4 eV. For light polarised across c, the ε₂ of the transitions between bands is already over 1 at 0.3 eV, the lowest energy that is looked at, so no onset is given. A clear window, in which it stays under 1 just above the plasmon, is looked for only where the plasmon lies under 5 eV.", "At 633 nm, by axis, ε is −6.1 + 17i across c and −0.33 + 10i along c. Depending on the polarisation, it reflects 59% across c and 43% along c, a contrast of 16 points.", "Between 0.5 and 5 eV, a small sphere of it in water absorbs with its most prominent peak at 2.63 eV, where its cross-section for each volume is 28 μm² per μm³ and ε is −1.2 + 7.8i for the polarisation that absorbs most. By 5 eV that cross-section has risen further, to 56. The sphere's plasmon needs ε₁ near −3.5 and a small ε₂.", "From 2.03 eV to 2.72 eV, ε₁ is negative for one polarisation and positive for another, and that is the widest of several such stretches. But to count as hyperbolic it has to be larger in size than ε₂ in both, and no such range is 0.05 eV wide. Within that stretch it comes nearest at 2.47 eV, where ε is −3.0 + 8.9i across c and 2.8 + 8.4i along c."]}, "run_times": {"this_property": ["r²SCAN single point with independent-particle optics (10 atoms, 256 k-points, 128-point k-mesh for the optics, 181 bands, k·p interpolation between the k-points): 2.4 min on 4 vCPUs (AMD EPYC)."]}}